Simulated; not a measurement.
{"formula": "Rb3Pa2Se5Cl2", "space_group": "I4/mmm", "property": "Bader charges", "method": {"name": "r²SCAN+rVV10, with Bader's analysis of the density", "program": "our DFT code", "known_error": "In our tests on over 100 crystals, our DFT code's and VASP's mean charges of an element differed by 0.01 e in the median, and by about 0.3 e at most, in perchlorates, where our DFT code's match a calculation with all the electrons."}, "notes": ["A Bader charge is not an oxidation state: in a salt it's usually smaller, and in an alloy it also counts how the atoms share the space.", "Our own script averages the atoms' charges, and gives any maximum of the density on a bond between two like atoms of a non-metal or metalloid to those atoms.", "Electrons between the atoms, as in an electride, count as an atom's unless the density has a maximum there.", "The values leave out spin–orbit coupling.", "The remaining notes are on the crystal's structure and ground state.", "Few compounds of Pa have been made, so a missing competing phase is likelier than usual.", "A partly filled 5f shell has several states in r²SCAN, and a calculation can end in one that is up to 0.1 eV per atom above the lowest, with another gap and another ranking of the magnetic orders.", "r²SCAN puts the filled 5f levels of protactinium too high and the empty ones too low, which can close a gap.", "r²SCAN+rVV10 can give a metal moments that are too large, or that the real one lacks, and can choose the wrong order."], "caution": "The crystal's structure or ground state is in some doubt; see the notes after the results.", "values": {"mean_charges_e": {"Rb": 0.85, "Pa": 2.2, "Se": -1.09, "Cl": -0.76}, "mean_basin_volumes_Å3": {"Rb": 30.2, "Pa": 20.1, "Se": 38.3, "Cl": 38.4}}, "structure": {"cell": {"a": 5.52, "c": 27.386}, "sites": [["Rb", "2a", 0, 0, 0], ["Rb", "4e", 0, 0, 0.182], ["Pa", "4e", 0, 0, 0.4], ["Se", "2b", 0, 0, 0.5], ["Se", "8g", 0, 0.5, 0.1017], ["Cl", "4e", 0, 0, 0.3004]], "relaxed_in": "r²SCAN+rVV10", "starting_structure": "a calculated one from the Alexandria database"}, "ground_state": {"method": "r²SCAN+rVV10", "program": "our DFT code", "energy_above_hull_meV_per_atom": 85, "magnetic_order": "antiferromagnetic", "kind_of_order_is_decided_in_this_method": false}, "notes_on_the_results": {"notes": ["The basins leave out 4% of the cell, where the density is under 0.001 electrons per bohr³.", "The remaining notes are on the crystal's structure and ground state.", "The ground state's moments on protactinium are the spins alone, without the orbital moments that spin–orbit coupling brings. The real moments on protactinium, and their order, may be quite different, or they may vanish.", "The magnetic order is undecided, since the lowest states are too close to rank with confidence.", "Spin–orbit coupling takes the ground state's density of states at the Fermi level from 0.40 to 0.50 per eV per atom."]}, "run_times": {"this_property": ["Our DFT code, r²SCAN+rVV10 single point with Bader charges (12 atoms, 243 k-points, spin-polarised): 2.9 min on 16 vCPUs (Intel Xeon)."]}}